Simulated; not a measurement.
{"subject": "Segregation of P to the coincidence interface of Rh(111) with TiN(001)", "series": ["Guests at the coincidence interface of Rh(111) with TiN(001), in which the guest changes", "P at the interfaces of Rh (fcc), in which the other material or the faces that meet changes"], "method": "Plane-wave PAW r²SCAN, at a cutoff of 510 eV, with no spin–orbit coupling, zero-point energy or entropy. The periodic cell has 184 sites and one guest for every 1.00 nm² of the interface, 9.7 Å from its images. Its size is fixed, and its second interface, whose atoms are held, is 13.3 Å away across the Rh. The learned potential PET-MAD proposed forms at the interface from 112 starts. r²SCAN relaxed 9 of those forms, mostly the likeliest to be lowest. The perfect crystal, in a cell of 108 sites, was searched likewise. The starts had the guest both on sites and in holes, and an atom that it replaces goes to the perfect crystal. A guest beside a vacancy wasn't tried, and a large one may lie lower there. Nor was it tried on the sites of the TiN or inside that, where it may lie lower. Relaxations ran to 0.015 eV/Å, looser than the program's default, on 4 k-points with a Gaussian smearing of 0.25 eV. Each energy is a single point on 25 k-points, at a smearing of 0.15 eV, with a search for lower electronic states, extrapolated to no smearing. In those the program solves a few k-points and interpolates to the rest, which isn't its default, and the search's trials take a coarser mesh. The other cells' meshes are about as dense. The other methods are such single points on r²SCAN's lowest structures, scaled to their own volume of Rh: PBEsol (480 eV, lengths × 0.9943) and RPBE (480 eV, lengths × 1.0142). Neighbours are an element's atoms up to 1.25 times as far as its nearest. A segregation energy is a form's energy less that of the guest's lowest form in the perfect crystal, so a negative one means that the interface binds it. Whether the guest would dissolve or precipitate isn't tested.", "known_errors": "In our tests on 6 cases at interfaces, twice the area moved the lowest segregation energy by 0.04 eV on average (8% of the mean size, and at most 0.11 eV), and the change in the work of separation by 0.07 eV on average (8% of the mean size, and at most 0.18 eV). Harder searches on other potentials found a form over 0.05 eV lower, in the bulk or at the interface, in none of 20 random cases, and on the faces in 4 of 20. None of those tests had a compound wire or SiO2. ", "lab_check": "Too few measurements could be compared to pass or fail our segregation energies at interfaces. Against the only one, a loosely measured enthalpy at Al's interface with Al₂O₃, r²SCAN bound the guest too weakly, by 57% of the measured size.", "clean_interface": {"method": "r²SCAN", "surface_cells_of_wire_and_partner": [16, 11], "angle_between_their_shortest_lattice_vectors_deg": 4.3, "wire_strain_percent": 0, "partner_principal_strains_percent": [2.4, -0.8], "wire_thickness_A": 13.3, "partner_thickness_A": 8.7, "wire_atoms_in_a_full_layer": 16, "wire_atoms_added_at_the_interface": 0, "wires_outer_layers": [{"atoms": 16, "spacing_from_the_partners_first_layer_A": 2.33}], "pairs_across_the_interface": {"Rh-N": {"shortest_A": 2.12, "within_2.56_A": {"pairs_per_nm2": 5.0, "mean_A": 2.19}}, "Rh-Ti": {"shortest_A": 2.45, "within_3.62_A": {"pairs_per_nm2": 45.0, "mean_A": 2.95}}}, "work_of_separation_J_m2": 2.17, "work_of_parting_one_layer_within_the_wire_J_m2": 3.82, "found_by": "learned potentials' searches over translations and the number of the wire's atoms, with the lowest forms relaxed in r²SCAN. The orientation and termination were chosen, and the interface was kept sharp."}, "in_the_perfect_crystal": [{"form": "in place of Rh", "r²SCAN": {"site_without_the_guest": {"neighbours": "12 Rh at a mean 2.69 Å", "Voronoi_volume_A3": 13.7}, "guest_to_neighbours_A": {"Rh": [2.51, 2.52, 2.52, 2.54, 2.65, 2.65, 2.69, 2.69, 2.81, 2.82, 2.83, 2.85]}, "guest_Voronoi_volume_A3": 13.4, "largest_move_of_the_host_A": 0.03, "guest_Bader_charge_e": -0.08}}, {"form": "interstitial", "r²SCAN": {"nearest_site_of_the_clean_cell_A": 1.9, "guest_to_neighbours_A": {"Rh": [2.15, 2.15, 2.15, 2.15, 2.15, 2.15]}, "guest_Voronoi_volume_A3": 9.9, "largest_move_of_the_host_A": 0.25, "guest_Bader_charge_e": 0.57, "above_the_lowest_eV": 1.03}}], "at_the_interface": [{"form": "in place of Rh, 1.3 Å from the plane", "such_places_per_nm2": 1.0, "r²SCAN": {"site_without_the_guest": {"neighbours": "1 Ti at a mean 2.45 Å, 9 Rh at a mean 2.67 Å and 4 N at a mean 3.36 Å", "Voronoi_volume_A3": 14.0}, "guest_off_that_site_A": 0.38, "guest_to_neighbours_A": {"Rh": [2.32, 2.36, 2.37, 2.39, 2.45, 2.56, 2.72, 2.86], "Ti": [2.83]}, "guest_Voronoi_volume_A3": 12.7, "largest_move_of_the_host_A": 0.69, "guest_Bader_charge_e": -0.12, "segregation_energy_eV": -0.99}}, {"form": "in place of Rh, 1.3 Å from the plane", "such_places_per_nm2": 1.0, "r²SCAN": {"site_without_the_guest": {"neighbours": "1 Ti at a mean 2.48 Å, 9 Rh at a mean 2.66 Å and 3 N at a mean 3.27 Å", "Voronoi_volume_A3": 13.8}, "guest_off_that_site_A": 0.41, "guest_to_neighbours_A": {"Rh": [2.31, 2.4, 2.4, 2.41, 2.45, 2.49, 2.69], "Ti": [2.82]}, "guest_Voronoi_volume_A3": 12.9, "largest_move_of_the_host_A": 0.45, "guest_Bader_charge_e": -0.17, "segregation_energy_eV": -0.98}}, {"form": "in place of Rh, 1.2 Å from the plane", "such_places_per_nm2": 1.0, "r²SCAN": {"site_without_the_guest": {"neighbours": "2 Ti at a mean 2.81 Å, 9 Rh at a mean 2.69 Å and 2 N at a mean 3.00 Å", "Voronoi_volume_A3": 14.0}, "guest_off_that_site_A": 0.37, "guest_to_neighbours_A": {"Rh": [2.33, 2.39, 2.43, 2.5, 2.53, 2.56, 2.65, 2.84], "Ti": [2.88, 3.51], "N": [3.12, 3.5, 3.76]}, "guest_Voronoi_volume_A3": 13.3, "largest_move_of_the_host_A": 0.31, "guest_Bader_charge_e": -0.13, "segregation_energy_eV": -0.93}}, {"form": "in place of Rh, 1.2 Å from the plane", "such_places_per_nm2": 1.0, "r²SCAN": {"site_without_the_guest": {"neighbours": "2 Ti at a mean 2.77 Å, 9 Rh at a mean 2.69 Å and 2 N at a mean 2.96 Å", "Voronoi_volume_A3": 13.9}, "guest_off_that_site_A": 0.37, "guest_to_neighbours_A": {"Rh": [2.32, 2.39, 2.43, 2.47, 2.53, 2.53, 2.66], "Ti": [2.92, 3.37], "N": [3.1, 3.43]}, "guest_Voronoi_volume_A3": 13.1, "largest_move_of_the_host_A": 0.34, "guest_Bader_charge_e": -0.1, "segregation_energy_eV": -0.89}}, {"form": "in place of Rh, 1.2 Å from the plane", "such_places_per_nm2": 1.0, "r²SCAN": {"site_without_the_guest": {"neighbours": "1 Ti at a mean 2.54 Å, 9 Rh at a mean 2.68 Å and 2 N at a mean 3.03 Å", "Voronoi_volume_A3": 14.0}, "guest_off_that_site_A": 0.4, "guest_to_neighbours_A": {"Rh": [2.36, 2.39, 2.4, 2.4, 2.47, 2.68, 2.71, 2.73, 2.9], "Ti": [2.7], "N": [3.17, 3.56, 3.82]}, "guest_Voronoi_volume_A3": 12.7, "largest_move_of_the_host_A": 0.35, "guest_Bader_charge_e": -0.19, "segregation_energy_eV": -0.79}}, {"form": "in place of Rh, 1.2 Å from the plane", "such_places_per_nm2": 1.0, "r²SCAN": {"site_without_the_guest": {"neighbours": "1 Ti at a mean 2.48 Å, 9 Rh at a mean 2.68 Å and 3 N at a mean 3.22 Å", "Voronoi_volume_A3": 14.0}, "guest_off_that_site_A": 0.33, "guest_to_neighbours_A": {"Rh": [2.36, 2.41, 2.41, 2.58, 2.63, 2.65, 2.65, 2.76, 2.86], "Ti": [2.79], "N": [3.18, 3.48, 3.74]}, "guest_Voronoi_volume_A3": 13.4, "largest_move_of_the_host_A": 0.16, "guest_Bader_charge_e": -0.23, "segregation_energy_eV": -0.77}}, {"form": "in place of Rh, 3.2 Å from the plane (the roomiest site)", "such_places_per_nm2": 1.0, "r²SCAN": {"site_without_the_guest": {"neighbours": "12 Rh at a mean 2.73 Å", "Voronoi_volume_A3": 14.4}, "guest_off_that_site_A": 0.59, "guest_to_neighbours_A": {"Rh": [2.29, 2.44, 2.46, 2.47, 2.48, 2.55]}, "guest_Voronoi_volume_A3": 13.9, "largest_move_of_the_host_A": 0.12, "guest_Bader_charge_e": -0.02, "segregation_energy_eV": -0.31}}, {"form": "in place of Rh, 3.4 Å from the plane (the tightest site)", "such_places_per_nm2": 1.0, "r²SCAN": {"site_without_the_guest": {"neighbours": "12 Rh at a mean 2.68 Å", "Voronoi_volume_A3": 13.6}, "guest_off_that_site_A": 0.32, "guest_to_neighbours_A": {"Rh": [2.41, 2.46, 2.47, 2.49, 2.55, 2.56, 2.6, 2.77, 2.87, 2.91, 2.99, 3.0]}, "guest_Voronoi_volume_A3": 13.1, "largest_move_of_the_host_A": 0.22, "guest_Bader_charge_e": -0.04, "segregation_energy_eV": -0.26}}], "lowest_form": {"segregation_energy_eV": {"r²SCAN": -0.99, "PBEsol": -1.15, "RPBE": -1.01}, "agreement": "The methods agree on the sign. In r²SCAN, PBEsol and RPBE the interface binds the guest. They span 0.16 eV, or 14% of the largest."}, "cohesion": {"method": "The cell is parted between its two materials by 13 Å of vacuum, with a dipole correction, and relaxed. The change in the work of separation is the guest's energy on the faces less that in its lowest form at the interface (Rice and Wang's measure), so a positive one strengthens it and a negative one embrittles it. This is ideal brittle parting, with no plasticity, and it matters only as far as the guest gathers there. r²SCAN relaxed 4 of the potential's forms on the faces. The two materials stay joined at the cell's second interface.", "lab_check": "This sort missed its lab check, of the sign of a guest's effect on adhesion. With the guest in the lowest form that counted on either face, r²SCAN (in some cases r²SCAN+rVV10) had the right sign in 12 of 13 cases where it lowers a measured adhesion, and in 6 of 11 where it raises one (3 of 11 before we found values on oxides' faces unsound, and stopped counting them). With the guest kept on the wire's face those were 9 of 13 and 9 of 11. Most of the measurements are loose, and a bare face can be far more reactive than a real one.", "doubts": ["Some of these results are doubtful; see the notes after them."], "with_the_guest_on_the_face_of_the_wire": {"form": "added, 1.6 Å beyond the outermost plane of the face of Rh", "r²SCAN": {"guest_to_neighbours_A": {"Rh": [2.23, 2.23, 2.23]}, "largest_move_of_the_host_A": 0.12, "guest_Bader_charge_e": 0.15, "change_in_work_function_eV": 0.04, "segregation_energy_eV": -1.89}, "change_in_work_of_separation_eV_per_guest": {"r²SCAN": -0.91, "PBEsol": -0.57, "RPBE": -0.79}, "at_this_coverage": {"r²SCAN": {"J_m2": -0.15, "percent_of_the_clean_work": -6.7}}, "agreement": "The methods agree on the sign. In r²SCAN, PBEsol and RPBE it lowers the work of separation of the interface. They span 0.34 eV, or 37% of the largest."}, "with_the_guest_on_the_face_of_the_other_material": {"form": "added, 1.6 Å beyond the outermost plane of the face of TiN", "r²SCAN": {"guest_to_neighbours_A": {"N": [1.74]}, "largest_move_of_the_host_A": 0.17, "guest_Bader_charge_e": -0.1, "change_in_work_function_eV": 0.6, "segregation_energy_eV": 0.31}, "change_in_work_of_separation_eV_per_guest": {"r²SCAN": 1.3, "PBEsol": 1.72, "RPBE": 1.35}, "at_this_coverage": {"r²SCAN": {"J_m2": 0.21, "percent_of_the_clean_work": 9.6}}, "agreement": "The methods agree on the sign. In r²SCAN, PBEsol and RPBE it raises the work of this parting, which isn't the easiest. They span 0.42 eV, or 24% of the largest."}, "notes_on_the_results": {"doubts": ["In r²SCAN, on the faces, the cell without the guest is magnetic, which may be an artefact."]}}, "structure": {"about": "The lowest form at the interface, relaxed in r²SCAN, in Å, from the guest outwards. The interface is normal to z.", "cell": [[-2.687, 9.309, 0.0], [-10.749, 0.0, 0.0], [0.408, 1.382, 21.998]], "atoms": "P 0.00 0.00 0.00; Rh -1.32 0.67 -1.78; Rh 2.23 -0.23 0.72; Rh 1.43 0.67 -1.77; Rh 0.03 -1.63 -1.75; Rh -2.32 -0.14 0.76; Rh -1.20 2.23 0.35; Rh 1.40 2.30 0.36; Ti 0.02 -0.62 2.77; Rh -1.15 -2.54 0.65; Rh 1.38 -2.60 0.30; N 0.34 1.51 2.93; Rh -2.64 -1.66 -1.56; N -2.11 -0.18 2.85; Rh 0.07 3.03 -1.87; N 2.07 -1.00 2.81; Rh 2.75 -1.65 -1.78; Ti -1.72 1.95 2.77; Ti 2.41 1.21 2.80; N -0.41 -2.71 2.79; Rh -1.29 -0.86 -3.95; Rh 0.06 1.46 -3.99; Rh 1.41 -0.86 -3.96; Rh -3.97 0.69 -1.54; Rh -2.64 2.98 -1.78; Ti -2.49 -2.30 2.82; Rh 2.76 3.02 -1.81; Rh 4.08 0.69 -1.74; Rh -1.29 -3.98 -1.68; Ti 0.71 3.61 2.62; Rh 0.04 4.53 0.34; Ti 1.72 -3.26 2.67; Rh 3.96 2.26 0.41; Rh -3.98 2.16 0.73; Rh 1.39 -3.98 -1.89; Rh 3.99 -2.46 0.45; Rh -4.09 -2.28 0.74; N -0.03 -0.61 4.86; Rh -2.63 1.46 -3.97; Ti -4.18 0.24 2.78; Rh 2.78 1.48 -3.96; Rh 5.07 -0.05 0.69; Rh 0.05 -3.20 -4.00; Ti 4.10 -1.42 2.77; N -1.36 4.02 2.95; Rh -2.59 4.46 0.39; Ti 0.34 1.53 4.94; N 2.78 3.23 2.98; Rh 2.65 4.56 0.41; N -3.81 2.35 2.85; N 4.52 0.64 2.82; Ti -2.11 -0.18 4.94; Ti 2.05 -1.04 4.92; Rh -3.94 -0.85 -3.82; N -1.74 1.93 4.92; N 2.42 1.09 4.93; Ti -0.39 -2.73 4.91; Rh -2.60 -3.18 -3.86; Rh -1.29 3.78 -4.00; N -4.53 -1.91 2.83; Rh 1.43 3.79 -3.98; Rh 4.12 -0.85 -3.90; Rh 2.76 -3.19 -3.98; Rh -3.95 -3.94 -1.64; Rh 5.41 -1.60 -1.62; N -2.48 -2.31 4.91; N 3.76 -3.58 2.94; Rh 4.10 -3.97 -1.82; N -2.84 -4.44 2.85; N 1.67 -3.14 4.90; Rh 0.07 -0.08 -6.17; N 0.70 3.62 4.96; Ti -3.46 4.47 2.74; Rh -5.28 3.02 -1.62; N -4.19 0.23 4.91; Ti -1.38 4.06 4.95; Ti 2.78 3.23 4.97; N 4.12 -1.45 4.92; Rh 1.41 2.25 -6.13; Ti -3.83 2.35 4.95; Rh -5.27 1.47 -3.85; Rh 2.77 -0.08 -6.10; Rh -2.60 -0.08 -6.18; Ti 4.49 0.66 4.97; Rh -1.26 2.24 -6.22; Rh -3.96 3.79 -3.91; Rh -1.26 -2.41 -6.18; Rh 1.42 -2.40 -6.16; Ti -4.56 -1.90 4.96; Ti -0.03 -0.62 6.98; Ti -5.89 2.77 2.75; Rh -5.39 4.58 0.74; Ti 3.74 -3.57 4.94; N 0.32 1.50 7.08; N -2.12 -0.18 7.06; N 2.04 -1.05 7.06; Rh 5.48 -3.16 -3.89; N -3.46 4.47 4.91; Ti -1.75 1.95 7.03; Ti 2.40 1.08 7.06; Ti 5.80 -4.00 2.74; N -0.41 -2.72 7.05; Rh -3.91 -2.39 -6.07; Rh -3.93 2.25 -6.16; Rh 4.16 2.26 -6.06; Rh 4.13 -2.40 -6.09; Ti -2.49 -2.29 7.02; Rh 0.08 -4.74 -6.22; Ti 1.67 -3.17 7.04; Ti 0.70 3.61 7.09; Rh -5.25 -0.07 -6.05; Rh -2.57 -4.72 -6.11; N -5.90 2.77 4.92; Ti -4.20 0.23 7.05; Rh 2.75 -4.73 -6.16; N -1.38 4.04 7.08; N 2.77 3.19 7.12; Ti 4.11 -1.46 7.06; N -3.83 2.36 7.07; N 4.48 0.66 7.10; Rh 1.43 0.71 -8.33; Rh -1.23 0.71 -8.39; Rh 0.11 -1.61 -8.36; Rh -6.61 3.81 -3.88; N 5.83 -3.99 4.93; N -4.56 -1.88 7.09; N 3.74 -3.58 7.10; Ti -5.54 4.87 4.96; Rh 2.78 -1.62 -8.30; Rh 0.10 3.06 -8.39; Rh -2.61 -1.64 -8.41; Ti -3.47 4.50 7.04; N -0.06 -0.62 9.02; Rh 2.81 3.03 -8.20; Rh 4.16 0.70 -8.19; Ti 0.30 1.43 9.18; Rh -3.94 0.70 -8.40; Rh -2.58 3.02 -8.45; Rh 1.46 -3.92 -8.38; Rh -1.25 -3.97 -8.42; Ti -2.09 -0.16 9.18; Rh 5.49 -4.72 -6.08; Ti 1.97 -1.07 9.19; N -1.77 1.96 9.13; N 2.37 1.04 9.19; Ti -0.43 -2.66 9.19; Ti -5.90 2.77 7.07; N -2.48 -2.28 9.15; N 1.66 -3.20 9.15; N 0.68 3.56 9.17; Rh -3.90 -3.93 -8.23; Ti 5.82 -4.00 7.08; Rh 5.51 -1.61 -8.20; Rh 4.14 -3.95 -8.25; N -4.18 0.25 9.18; Ti -1.41 4.03 9.17; N 4.07 -1.48 9.20; Ti 2.73 3.25 9.28; Ti -3.80 2.33 9.19; N -5.54 4.90 7.08; Rh -5.26 3.03 -8.29; Ti 4.45 0.67 9.26; Ti 3.71 -3.54 9.22; Rh -1.16 -0.84 -10.53; N 4.86 2.79 9.17; N -3.47 4.52 9.14; Rh 2.85 1.51 -10.35; Rh 1.52 -0.78 -10.72; Rh 0.16 1.59 -10.74; Rh 0.19 -3.11 -10.54; Rh -2.53 1.40 -10.70; Rh 4.19 -0.82 -10.33; Rh 1.55 3.84 -10.47; Ti 6.22 -1.90 9.27; Rh -3.95 -0.87 -10.70; Rh -2.53 -3.21 -10.72; Rh -1.17 3.94 -10.72; Rh 2.93 -3.11 -10.66; N 5.81 -4.00 9.12; Ti -5.51 4.86 9.23; Rh -5.33 1.49 -10.59; Rh -3.88 3.73 -10.75; Rh 5.53 -3.16 -10.35; Rh -6.60 3.83 -10.39"}, "run_times": ["relaxations with the learned potential PET-MAD, which propose the guest's sites, 3 runs (108 to 184 atoms): 115 to 670 s each on 16 vCPUs (AMD EPYC, Intel Xeon).", "r²SCAN relaxation, 3 runs (108 to 109 atoms): 135 to 437 s each on 8 vCPUs (AMD EPYC, Intel Xeon).", "r²SCAN single point, with a search for lower electronic states, in the DFT code, 2 runs (108 to 184 atoms): 35 to 170 s each on one H200.", "r²SCAN single point, with a search for lower electronic states, in the DFT code, 11 runs (108 to 184 atoms): 464 to 4,011 s each on 16 vCPUs (AMD EPYC, Intel Xeon).", "PBEsol stresses of the perfect crystal, for its lattice, in the DFT code (1 atoms): 6 s on 16 vCPUs (AMD EPYC).", "PBEsol single point, with a search for lower electronic states, in the DFT code, 2 runs (108 to 184 atoms): 154 to 876 s each on 16 vCPUs (AMD EPYC).", "PBEsol single point, with a search for lower electronic states, in the DFT code, 4 runs (108 to 185 atoms): 25 to 54 s each on one H100.", "RPBE stresses of the perfect crystal, for its lattice, in the DFT code (1 atoms): 5 s on 16 vCPUs (AMD EPYC).", "RPBE single point, with a search for lower electronic states, in the DFT code, 2 runs (108 to 184 atoms): 328 to 2,342 s each on 16 vCPUs (AMD EPYC, Intel Xeon).", "RPBE single point, with a search for lower electronic states, in the DFT code, 3 runs (108 to 184 atoms): 24 to 46 s each on one H200.", "r²SCAN relaxation, 12 runs (184 to 185 atoms): 270 to 689 s each on 16 vCPUs (AMD EPYC, AMD EPYC 9755, Intel Xeon).", "PBEsol single point, with a search for lower electronic states, in the DFT code, 2 runs (184 atoms): 29 to 42 s each on one H200.", "r²SCAN relaxation (184 atoms): 18 s on one H200.", "r²SCAN relaxation, 4 runs (184 to 185 atoms): 22 to 38 s each on one H100.", "r²SCAN single point, with a search for lower electronic states, in the DFT code, 4 runs (184 to 185 atoms): 150 to 158 s each on one H100.", "RPBE single point, with a search for lower electronic states, in the DFT code, 3 runs (184 to 185 atoms): 48 to 54 s each on one H100."]}